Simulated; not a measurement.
{"formula": "Ti3O5(OH)2", "space_group": "C2/m", "property": "relaxed structure and ground state", "method": {"name": "revPBE", "program": "dft", "in_general": "The crystal is relaxed with density functional theory in a plane-wave PAW code, using revPBE, a GGA functional, with spin. DFT starts from a learned potential's guess (PET-MAD or PET-OMat) where that lies near the starting structure, and from the starting structure too where the guess goes far. A few collinear magnetic orders are tried wherever a moment survives, and the relaxation keeps the starting symmetry unless such an order lowers it. All this is at 0 K, for perfectly ordered crystals, without zero-point energy, spin–orbit coupling, a Hubbard U or long-range dispersion forces."}, "structure": {"cell": {"a": 16.912, "b": 3.781, "c": 9.649, "beta": 99.65}, "sites": [["Ti", "4i", 0.1306, 0, 0.3436], ["Ti", "4i", 0.1778, 0, 0.0069], ["Ti", "4i", 0.2283, 0, 0.7107], ["O", "4i", 0.026, 0, 0.3494], ["O", "4i", 0.0901, 0, 0.1116], ["O", "4i", 0.1388, 0, 0.8257], ["O", "4i", 0.1726, 0, 0.5401], ["O", "4i", 0.2415, 0, 0.2507], ["O", "4i", 0.2917, 0, 0.9593], ["O", "4i", 0.3411, 0, 0.6718], ["H", "4i", 0.0323, 0, 0.0944], ["H", "4i", 0.0304, 0, 0.6949]], "relaxed_in": "revPBE", "starting_structure": "a calculated one from the Materials Project", "before_relaxation": {"space_group": "C2/m", "cell": {"a": 16.74, "b": 3.778, "c": 9.507, "beta": 100.28}, "sites": [["Ti", "4i", 0.1271, 0, 0.3397], ["Ti", "4i", 0.1771, 0, 0.007], ["Ti", "4i", 0.2311, 0, 0.7113], ["O", "4i", 0.0217, 0, 0.3448], ["O", "4i", 0.0868, 0, 0.1059], ["O", "4i", 0.1393, 0, 0.8204], ["O", "4i", 0.1746, 0, 0.5368], ["O", "4i", 0.2386, 0, 0.2476], ["O", "4i", 0.2925, 0, 0.9601], ["O", "4i", 0.3452, 0, 0.6755], ["H", "4i", 0.0282, 0, 0.0948], ["H", "4i", 0.037, 0, 0.6942]]}}, "values": {"volume_Å3_per_atom": 12.67, "density_g_per_cm3": 2.81, "formation_energy_eV_per_atom": -2.347, "band_gap_eV": 3.08, "least_direct_gap_eV": 3.18, "magnetic_order": "none"}, "notes_on_the_results": {"notes": ["Relaxed Ti₃O₅(OH)₂: space group C2/m, 24 atoms in the primitive cell, 12.67 Å³ per atom, 2.81 g/cm³", "Neighbours: Ti1 has 6 O (4 at 1.78 to 1.96 and 2 at 2.21 to 2.23 Å) [TiO₆ octahedron, uneven bonds, angles 74 to 105°]. Ti2 has 6 O (5 at 1.76 to 2.05 and 1 at 2.42 Å) [TiO₆ octahedron, uneven bonds, angles 75 to 109°]. Ti3 has 6 O (1 at 1.75, 4 at 1.98 to 2.02 and 1 at 2.46 Å) [TiO₆ octahedron, uneven bonds, angles 73 to 105°]. O1 has 1 H at 0.98 Å and 1 Ti at 1.78 Å. O2 has 1 H at 0.97 Å and 2 Ti at 1.93 and 2.23 Å (Ti–O–Ti 113°). O3 has 2 Ti at 1.76 and 2.02 Å (111° apart). O4 has 2 Ti at 1.75 and 1.91 Å (170° apart). O5 has 4 Ti (2 at 1.98, 1 at 2.21 and 1 at 2.42 Å). O6 has 4 Ti (2 at 1.97, 1 at 2.05 and 1 at 2.46 Å). O7 has 3 Ti (2 at 1.96 and 1 at 2.00 Å). H1 has 1 O at 0.97 Å, and faces 1 O at 2.62 Å (O–H···O 141°). H2 has 1 O at 0.98 Å, and faces 1 O at 2.04 Å (O–H···O 168°). The shortest Ti–Ti distance is 3.11 Å.", "The strongest bonds, judged by their lengths, form layers, and the shortest contact between those is H–H at 1.96 Å. Between atoms other than H it is O–O at 3.01 Å.", "DFT ends in this structure both from the starting structure and from a learned potential's guess.", "Formation energy: −2.347 eV per atom, from hcp Ti (space group P6_3/mmc), O₂ molecules and H₂ molecules.", "Magnetism: no moments survive from a start with parallel spins.", "Band gap (revPBE): 3.08 eV, indirect, from a point near k = (0.58, 0.36, −0.04) to Γ. The least direct gap is 3.18 eV, at the zone-boundary point k = (0, 0, 0.5). Here k is in the reciprocal axes of the conventional cell."]}, "run_times": {"this_calculation": ["revPBE single point, 2 runs (24 atoms, 36 k-points, spin-polarised): 12 s each on 4 vCPUs (AMD EPYC).", "revPBE relaxation, 2 runs (24 atoms): 10 s (36 k-points, 13 steps) and 19 s (144 k-points, 2 steps) on 16 vCPUs.", "revPBE relaxation, 2 runs (24 atoms, 24 k-points): 11 s (8 steps) and 16 s (7 steps) on 4 vCPUs (AMD EPYC).", "revPBE single point with band energies (24 atoms, 36 k-points, bands at 61 k-points): 7 s on 16 vCPUs (AMD EPYC).", "revPBE single point with band energies (24 atoms, 36 k-points, bands at 25 k-points): 9 s on 4 vCPUs (AMD EPYC).", "Together these used 14 vCPU-minutes."]}}